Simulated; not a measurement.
{"formula": "LiRaVF6", "space_group": "C2", "property": "band gap", "method": {"name": "HSE06, without phonons or spin–orbit coupling, but for the values that name the coupling", "program": "dft", "known_error": "In our tests on 44 magnetic insulators of 3d metals, HSE06 missed the measured gap, mostly an edge of absorption, by 0.7 eV on average, and was usually too wide."}, "notes": ["HSE06's band edges were sought on its k-mesh, at points where the ground state's bands lie at or near their edges, and where its own levels pointed to a narrower gap. So a place that symmetry doesn't fix is usually taken from those bands, and is only rough.", "Excitations within a partly filled d shell can absorb light far below this gap.", "That is with the moments along c, and is only an estimate, since a magnet's band edges may be other states in the two methods.", "Coordinates of k are in the reciprocal axes of the conventional cell.", "The remaining notes are on the crystal's structure and ground state.", "The crystal's structure is within 0.1 Å of space group P312.", "Nearly all the compounds of Ra from which the hull is built are copies of like elements' compounds, so a missing competing phase is likelier than usual.", "r²SCAN+U can choose the wrong magnetic order, or give one to a crystal that really has none.", "With a U, an order of the d orbitals can distort a crystal far more than it really does."], "caution": "The crystal's structure or ground state is in some doubt; see the notes after the results.", "values": {"band_gap_eV": 3.74, "gap_type": "direct", "valence_top_at": "near k = (0.42, 0, −0.37)", "conduction_bottom_at": "near k = (0.42, 0, −0.37)", "least_direct_gap_eV": 3.74, "band_gap_with_spin_orbit_eV": 3.74, "sizes_of_the_largest_moments_within_atomic_spheres_μB": {"V": 1.54}}, "structure": {"cell": {"a": 5.321, "b": 9.126, "c": 5.724, "beta": 90.62}, "sites": [["Li", "2a", 0, 0, 0], ["Ra", "2b", 0, 0.3313, 0.5], ["V", "2a", 0, 0.6647, 0], ["F", "4c", 0.1115, 0.8271, 0.1963], ["F", "4c", 0.1854, 0.5311, 0.1979], ["F", "4c", 0.201, 0.1443, 0.1954]], "relaxed_in": "r²SCAN+U (U = 1 eV on V)", "starting_structure": "a guess, made by putting other elements into another crystal's structure, with its cell estimated from like compounds, by learned potentials and a fit to DFT's volumes"}, "ground_state": {"method": "r²SCAN+U", "program": "dft", "energy_above_hull_meV_per_atom": 33, "band_gap_eV": 1.92, "band_gap_with_spin_orbit_eV": 1.92, "magnetic_order": "ferromagnetic", "kind_of_order_is_decided_in_this_method": false}, "notes_on_the_results": {"notes": ["Both edges belong to the majority spin.", "The conduction bands are as low at the zone-boundary point k = (0.5, 0.5, −0.5), to within 0.01 eV.", "Spin–orbit coupling doesn't change the gap in r²SCAN+U on this structure, and so is taken not to change HSE06's.", "The remaining notes are on the crystal's structure and ground state.", "The crystal's relaxation began in space group P312 with 9 atoms in the primitive cell, and didn't keep that symmetry.", "The magnetic order is undecided, since the lowest states are too close to rank with confidence."]}, "run_times": {"this_property": ["HSE06 single point with band energies (9 atoms, 48 k-points, bands at 6 k-points, spin-polarised): 30 s on 16 vCPUs (AMD EPYC)."]}}